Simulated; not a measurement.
{"formula": "RbNaSnF6", "space_group": "P-31c", "property": "refractive index and optical absorption", "method": {"name": "r²SCAN by independent particles, moved to HSE06's gap, without excitons, local fields, phonons or spin–orbit coupling", "program": "dft", "known_error": "In our tests on 54 crystals with direct gaps over 1.2 eV, it missed the refractive index measured below the gap by 3% on average, while Abbe numbers were about a quarter too high, and absorption near the edge was often only half the measured."}, "notes": ["The onsets rest on HSE06's gap, which is too narrow in such halides, and leave out excitons, which lower a real edge and so take back part of that error. In our tests on five, that gap lay from 1.5 eV under the measured edge of absorption to 0.3 above it.", "The remaining notes are on the crystal's structure and ground state.", "The gap of a halide in r²SCAN is typically 25 to 35% too narrow, by our tests."], "structure": {"cell": {"a": 5.785, "c": 11.666}, "sites": [["Rb", "2b", 0, 0, 0], ["Na", "2c", "1/3", "2/3", 0.25], ["Sn", "2d", "2/3", "1/3", 0.25], ["F", "12i", 0.0415, 0.3954, 0.6544]], "relaxed_in": "r²SCAN", "starting_structure": "a calculated one from the Alexandria database"}, "values": {"refractive_index_at_long_wavelengths": 1.35, "electronic_permittivity": 1.83, "refractive_index_at_589_nm": 1.36, "refractive_index_at_589_nm_by_polarisation": {"across c": 1.36, "along c": 1.35}, "birefringence_at_long_wavelengths": 0.005, "birefringence_at_589_nm": 0.005, "abbe_number": 91, "onset_of_direct_absorption_at_1_per_μm_eV": 8.33, "onset_above_band_gap_eV": 0.39, "onset_of_direct_absorption_at_10_per_μm_eV": 8.59, "direct_absorption_at_589_nm_per_μm": 0, "efficiency_of_an_ideal_solar_cell_0.5_μm_thick_by_direct_absorption_percent": 0.0}, "ground_state": {"method": "r²SCAN", "program": "dft", "energy_above_hull_meV_per_atom": 20, "magnetic_order": "none"}, "notes_on_the_results": {"notes": ["Every transition is moved up by 1.41 eV, which makes the least direct gap 7.97 eV, as in HSE06. The band gap in HSE06 is 7.94 eV, and without phonons nothing is absorbed between the two.", "The transition across r²SCAN's least direct gap, at Γ, is weak: its Kane energy 2|p|²/m is 0.04 eV, as a mean over polarisations (0.06 across c and 0.00 along c). That is summed over the 2 transitions within about 0.03 eV of the lowest. The first transition at that point whose mean Kane energy is 1 eV or more lies 0.39 eV higher.", "Direct absorption that is under 1 per μm, but can still matter in a thick piece, begins at the least direct gap of 7.97 eV.", "Some polarisation reaches 1 per μm at 8.24 eV, and at 8.36 eV all of them do, a spread of 0.12 eV. By axis, it is first reached at 8.36 eV across c and 8.24 eV along c.", "Up to 15 eV, the mean ε₂, smoothed by 0.1 eV, has peaks of 1.4 at 9.6 eV, 2.1 at 11.5 eV and 1.4 at 13.8 eV.", "The remaining notes are on the crystal's structure and ground state.", "Another structure of this formula, a measured one (COD 1534505) in space group Pbcn, lies 19 meV per atom below the crystal."]}, "run_times": {"this_property": ["HSE06 single point (18 atoms, 32 k-points): 12 s on 16 vCPUs (Intel Xeon).", "r²SCAN single point with independent-particle optics (18 atoms, 75 k-points, 151 bands, k·p interpolation between the k-points): 58 s on 4 vCPUs (Intel Xeon).", "r²SCAN single point with independent-particle optics (18 atoms, 75 k-points, 1 k-point for the optics, 48 empty bands): 15 s on 4 vCPUs (Intel Xeon).", "Together these used 8.1 vCPU-minutes."]}}